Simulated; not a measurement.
{"formula": "HoBi2O4Cl", "space_group": "P4/mmm", "property": "relaxed structure and formation energy", "method": {"name": "r²SCAN", "program": "our DFT code", "known_error": "On compounds of trivalent lanthanides with 4f in the core in our tests, it missed measured volumes by 1.5% and five formation enthalpies by 0.1 eV per atom on average. Its competing phases and elements may have used one too. Put on one zero, their energies agreed within 0.13 meV per atom in nine of ten, but about one magnetic run in fifty ended in another state."}, "notes": ["A learned potential took the relaxation's first steps, and DFT finished it. No distortion of lower symmetry was looked for, except any that an order of spins or orbitals brings, so the crystal may be unstable against one.", "The values with spin–orbit coupling rest on a further run, with no atom moved. All the others leave it out. In our tests on four compounds of Pb, formation energies lay 0.12 eV per atom below measured enthalpies on average without the coupling, and 0.03 below with it.", "The hull is built from a list of measured and predicted phases of these elements, in the same method. Most of those were relaxed by a learned potential and then loosely by DFT, which in a few left the potential's cell as it was.", "Our list of phases has no other structure of this formula, so none was compared.", "Ho is calculated as trivalent, with its 4f electrons held in the core, so their moment and levels are left out. Its PAW file is pslibrary's, regenerated with an added f projector that was set by agreement with VASP.", "The gap in r²SCAN is typically 20 to 30% too narrow, by our tests.", "With spin–orbit coupling a gap in r²SCAN is usually too narrow, so it needn't be nearer the real one than the gap without.", "Its values with spin–orbit coupling are our DFT code's without it, plus the changes that VASP finds in r²SCAN, since our DFT code can't add it with our PAW files that hold 4f electrons in the core."], "values": {"formation_energy_eV_per_atom": -2.255, "energy_above_hull_meV_per_atom": 0, "band_gap_eV": 1.9, "gap_is_direct": false, "least_direct_gap_eV": 2.15, "density_g_per_cm3": 8.53, "volume_Å3_per_atom": 16.6, "magnetic_order_without_4f_moments": "none", "formation_energy_with_spin_orbit_eV_per_atom": -2.163, "band_gap_with_spin_orbit_eV": 1.74, "least_direct_gap_with_spin_orbit_eV": 2.0, "dimensions_of_bonding": 3, "is_polar": false, "nearest_neighbours_Å": {"Bi–O": 2.22, "Ho–O": 2.36, "Bi–Cl": 3.38}, "neighbours": {"Ho": "8 O at 2.36 Å [HoO₈ cube]", "Bi": "4 O at 2.22 Å and 4 Cl at 3.38 Å", "O": "2 Bi at 2.22 Å and 2 Ho at 2.36 Å", "Cl": "8 Bi at 3.38 Å"}, "shortest_distances_of_other_pairs_Å": {"Ho–Bi": 3.68, "Ho–Ho": 3.85, "Bi–Bi": 3.85}, "lowest_mixture_of_other_formulas": [{"formula": "Bi4O5Cl2", "space_group": "P2_1", "share_of_atoms": 0.688, "formation_energy_eV_per_atom": -1.378, "structure_is_by_analogy": true}, {"formula": "Ho2O3", "space_group": "Ia-3", "share_of_atoms": 0.312, "formation_energy_eV_per_atom": -3.938, "structure_is_from": "the Materials Project"}], "energy_above_that_mixture_meV_per_atom": -77}, "measured": ["Measured at an unlisted temperature: a = 3.849 Å and c = 8.885 Å (Schmidt et al., Zeitschrift für anorganische und allgemeine Chemie 626, 125, 2000; COD 1526501). The relaxed volume is 0.8% larger. In the measured cell, the relaxed fractional coordinates put every atom within 0.04 Å of its measured place.", "Measured: volume 16.46 Å³/atom (diffraction)."], "structure": {"cell": {"a": 3.848, "c": 8.965}, "sites": [["Ho", "1a", 0, 0, 0], ["Bi", "2h", 0.5, 0.5, 0.2766], ["O", "4i", 0, 0.5, 0.1523], ["Cl", "1b", 0, 0, 0.5]], "relaxed_in": "r²SCAN", "before_relaxation": {"source": "a measured one from the Crystallography Open Database", "space_group": "P4/mmm", "cell": {"a": 3.849, "c": 8.885}, "sites": [["Ho", "1a", 0, 0, 0], ["Bi", "2h", 0.5, 0.5, 0.2809], ["O", "4i", 0, 0.5, 0.153], ["Cl", "1b", 0, 0, 0.5]]}}, "notes_on_the_results": {"notes": ["The formation energy is relative to hcp Ho (with weak ferromagnetic 5d moments in r²SCAN; another order or stacking of that metal may lie slightly lower), rhombohedral Bi, O₂ molecules and Cl₂ molecules.", "The relaxed crystal is itself among the listed phases, one from the Materials Project, and the Materials Project or the COD lists a sample in its space group.", "Formation energies here have false steps from one lanthanide to the next. In our tests against measurement, and relative to La₂O₃, the sesquioxides in plain r²SCAN are bound too weakly by 0.4 eV for each Pr, 0.25 for Nd and 0.1 for Sm, and too strongly for Tb to Tm. The steps are smaller in alloys. The energy above the hull mostly cancels these steps. These calculations overstate the lanthanides' contraction. In our r²SCAN tests against measured cells, insulators' volumes were typically 2% too large with Pr or Nd and 1 to 2% too small with Dy to Tm, against 0.5% too large with Y, La or Lu.", "No moments survive from a start with parallel spins.", "The band gap is indirect, from R to Γ. The least direct gap lies at Γ.", "In VASP's r²SCAN, the gap with spin–orbit coupling is 1.72 eV, against 1.88 eV without it. Its band edges weren't searched for again with spin–orbit coupling, so its gap with that may be too wide."]}, "run_times": {"relaxation_and_ground_state": ["Our DFT code, r²SCAN single point (8 atoms, 72 k-points, spin-polarised): 6 s on 4 vCPUs (AMD EPYC).", "Our DFT code, r²SCAN relaxation, 2 runs (8 atoms): 6 s (72 k-points, 6 steps) and 8 s (294 k-points, 2 steps) on 4 vCPUs (AMD EPYC).", "Our DFT code, r²SCAN single point with band energies, 3 runs (8 atoms, 72 k-points): from 5 s (bands at 7 k-points) to 6 s (bands at 14 k-points) on 4 vCPUs (AMD EPYC), summing to 17 s."]}}